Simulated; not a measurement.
{"formula": "RbMn5S8", "space_group": "P1", "property": "effective masses", "method": {"name": "r²SCAN without spin–orbit coupling or phonons, as the bare bands' conductivity masses, averaged over each edge's carriers at 300 K", "program": "The DFT code and BoltzTraP2 26.3.1", "known_error": "We have no test on magnets, whose masses depend strongly on the functional."}, "notes": ["A carrier's mass is the harmonic mean over directions.", "The distance to the next band is the least at one k-point, among the states within 0.1 eV of the edge.", "A density-of-states mass is that of one band with both spins which would hold as many carriers.", "The moments are held in their order, which a real crystal may have lost at 300 K. Another order, even of nearly the same energy, can halve or double a heavy mass.", "Coordinates of k are in the reciprocal axes of the conventional cell.", "The remaining notes are on the crystal's structure and ground state.", "The crystal's structure is within 0.1 Å of space group P-1.", "r²SCAN can choose the wrong magnetic order, or give one to a crystal that really has none."], "caution": "Some of these results are doubtful; see the notes after them.", "structure": {"cell": {"a": 3.74, "b": 8.79, "c": 8.891, "alpha": 105.42, "beta": 96.13, "gamma": 90.95}, "sites": [["Rb", "1a", 0, 0, 0], ["Mn", "1a", 0.0793, 0.4665, 0.3068], ["Mn", "1a", 0.2215, 0.8422, 0.419], ["Mn", "1a", 0.5039, 0.5016, 0.0001], ["Mn", "1a", 0.7611, 0.1634, 0.5801], ["Mn", "1a", 0.9327, 0.5333, 0.691], ["S", "1a", 0.1043, 0.6528, 0.1634], ["S", "1a", 0.1778, 0.3345, 0.5038], ["S", "1a", 0.3233, 0.0191, 0.6613], ["S", "1a", 0.49, 0.672, 0.8382], ["S", "1a", 0.5172, 0.328, 0.1589], ["S", "1a", 0.6592, 0.9838, 0.3381], ["S", "1a", 0.8145, 0.6649, 0.4921], ["S", "1a", 0.9026, 0.3483, 0.8366]], "relaxed_in": "r²SCAN", "starting_structure": "a calculated one from the Alexandria database"}, "values": {"electron_mass_mₑ": 1.2, "electron_masses_by_direction_mₑ": {"at 5° from [011]": 0.57, "at 28° from a": 2.3, "at 15° from [1−11]": 4.1}, "electron_density_of_states_mass_mₑ": 2.2, "effective_density_of_conduction_states_at_300_K_per_cm3": 8.4e+19, "conduction_bottom_at": "near k = (0.1, 0.45, −0.42)", "distance_to_the_next_conduction_band_of_its_spin_eV": 0.22, "distance_to_the_conduction_bottom_of_the_other_spin_eV": 0.05, "hole_mass_mₑ": 1.8, "hole_masses_by_direction_mₑ": {"at 4° from a": 0.76, "at 5° from b": 4.4, "at 4° from the normal to the ab plane": 12}, "hole_density_of_states_mass_mₑ": 2.1, "effective_density_of_valence_states_at_300_K_per_cm3": 7.9e+19, "valence_top_at": "near k = (0.01, 0.44, −0.21)", "distance_to_the_next_valence_band_of_its_spin_eV": 0.06, "distance_to_the_valence_top_of_the_other_spin_eV": 0.13}, "ground_state": {"method": "r²SCAN", "program": "dft", "energy_above_hull_meV_per_atom": 14, "magnetic_order": "ferrimagnetic"}, "notes_on_the_results": {"notes": ["HSE06 puts the conduction bottom at zone-boundary point k = (0.5, 0, −0.5), so the electrons' masses may differ from these.", "HSE06 puts the valence top at zone-boundary point k = (0, 0.5, 0), so the holes' masses may differ from these.", "The gap of these bands, 0.33 eV, is well under HSE06's, 0.99, but HSE06 can overstate the gaps of such compounds, so either may be the nearer.", "The real crystal may be a metal, without these band edges.", "The remaining notes are on the crystal's structure and ground state.", "The crystal's relaxation began in space group C2/m with 14 atoms in the primitive cell, and didn't keep that symmetry.", "Against the structure on which the magnetic orders were first compared, the lowest one's relaxation strains the crystal by up to 7.0% and shifts atoms by up to 0.32 Å.", "Without a U, the gap in r²SCAN of a compound with moments on an open d shell can be several times too narrow."]}, "run_times": {"this_property": ["r²SCAN single point with band energies, 6 runs (14 atoms, 160 k-points, spin-polarised): from 13 s (bands at 2 k-points) to 49 s (bands at 320 k-points) on 16 vCPUs (AMD EPYC), summing to 3.1 min.", "BoltzTraP2, band interpolation and Boltzmann transport (14 atoms, 10 bands, 592 irreducible k-points): 8 s on 4 vCPUs (AMD EPYC).", "Together these used 50 vCPU-minutes."]}}